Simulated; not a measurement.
{"material": "amorphous As₄₀Ge₂₅Se₃₅", "family": "selector and phase-change alloys", "design": {"base": "Ge", "second": "Se", "second_percent": 35, "third": "As", "third_percent": 40, "fourth": null, "fourth_percent": 0}, "nominal_atomic_percent": {"As": 40.0, "Ge": 25.0, "Se": 35.0}, "method": "One cell of this glass, which learned potentials quenched from the melt and DFT then relaxed. One cell's values scatter about the glass's. The melts were cooled under a load, which was chosen to bring six trial glasses near their measured densities. So fast a quench leaves more disorder than a real glass has, and the composition may really crystallise or unmix. VASP then calculated the cells in r²SCAN+rVV10 at one k-point, without spin. A learned potential proposes how the ions follow a strain or a field, and directions in which it slides are pinned. That can leave one cell's modulus a fifth too high. The moduli are Voigt's averages, an upper bound. Neighbours are counted within 0.4 Å of the sum of their covalent radii but not across four-membered rings, and their means are over the atoms. The mean bond length averages each kind of bond's median. The formation energy is from the elements' crystals and molecules, with no correction. The electrons' responses are plain r²SCAN's. The spectrum is of independent electrons on a finer mesh, with the empty bands raised by HSE06's shift. Tauc's line is fitted where α is 100,000 to 400,000 per cm. The index is at 1550 nm, from that spectrum alone. The index leaves out the defects' absorption, below the Tauc gap or under 0.25 eV in r²SCAN. A nearly gapless cell's index can be a fifth from the others'.", "check_against_measurements": {"summary": "Against measurements on chalcogenide films and glasses, this method's mean error, and its root-mean-square error in a change, were: density 3% low and 4% (32 cases, and 1 with no value); Young's modulus 14% low and 20% (32 cases); index 7% high and 11% (18 cases); dielectric constant κ 4% high and 24% (8 cases, and 2 with no value); Tauc gap 22% low and 29% (27 cases). Over amorphous materials of all sorts, they were 1% high and 2% for 50 bond lengths, and 1% high and 13% for 53 coordination numbers. Between like materials the Tauc gap did no better than predicting no change. There were too few cases to judge dielectric constant κ. No formation energy or thermal conductivity was compared.", "properties": {"density": {"bar": "met", "least_change_taken_as_resolved": "10%"}, "Young's modulus": {"bar": "missed, with an error in a change of 20%, against a bar of 13% and 44% for predicting no change", "least_change_taken_as_resolved": "22%"}, "refractive index": {"bar": "missed, with an error in a change of 11%, against a bar of 3.5% and 22% for predicting no change", "least_change_taken_as_resolved": "13%"}, "mean bond length": {"bar": "missed, with an error in a change of 2.7% among films, against a bar of 2% and 22% for predicting no change", "least_change_taken_as_resolved": "4%"}, "mean coordination number": {"bar": "missed, with an error in a change of 13% (15% among films), against a bar of 10% and 69% for predicting no change", "least_change_taken_as_resolved": "17%"}}, "failed": {"Tauc gap, between like materials": "an error in a change of 29%, against a bar of 9% and 24% for predicting no change"}}, "atoms_in_the_cell": {"As": 40, "Ge": 25, "Se": 35}, "density_g_per_cm3": 4.545, "youngs_modulus_gpa": 24.179, "mean_coordination": 2.86, "mean_bond_length_angstrom": 2.442, "formation_energy_ev_per_atom": -0.052, "refractive_index": 3.303, "tauc_gap_ev": 1.288, "bulk_modulus_gpa": 18.228, "shear_modulus_gpa": 9.453, "hse06_gap_between_levels_at_gamma_ev": 0.832, "failures": ["It gave no response to a field. Its ε∞ was very uneven or far too large, as a level in the gap can make it, and is left out."], "structure_from_the_learned_potential": {"cubic_cell_side_angstrom": 14.017, "positions_angstrom": {"As": [[4.579, 3.992, 6.8], [0.36, 11.918, 11.046], [9.727, 9.418, 1.399], [3.047, 7.762, 13.975], [10.297, 1.088, 10.523], [7.884, 8.578, 5.778], [13.697, 6.055, 4.352], [9.802, 6.843, 5.586], [13.874, 8.232, 5.578], [2.652, 12.365, 11.919], [7.856, 6.173, 12.659], [9.012, 3.121, 5.082], [10.553, 13.035, 7.389], [6.424, 3.755, 1.999], [7.064, 7.55, 0.542], [7.976, 0.861, 9.823], [1.855, 7.219, 2.079], [6.225, 9.506, 13.357], [13.371, 1.071, 4.533], [5.144, 8.582, 2.986], [4.517, 2.187, 1.543], [2.728, 4.189, 4.072], [2.154, 3.592, 6.415], [4.869, 6.786, 1.303], [5.342, 10.519, 1.394], [3.767, 2.003, 9.57], [2.052, 1.738, 13.343], [8.215, 13.755, 7.603], [0.957, 3.533, 2.333], [2.768, 9.301, 3.103], [12.225, 7.987, 7.448], [5.625, 3.505, 10.314], [2.759, 3.745, 0.65], [1.394, 13.883, 0.815], [11.134, 12.956, 9.76], [3.686, 1.91, 3.838], [2.999, 10.118, 0.77], [1.391, 1.191, 2.934], [11.745, 4.589, 9.572], [5.216, 11.159, 6.352]], "Ge": [[3.771, 11.443, 9.962], [3.52, 0.615, 11.623], [7.986, 1.883, 1.464], [10.613, 2.602, 8.593], [7.708, 13.776, 4.406], [10.733, 8.101, 13.573], [1.323, 5.591, 7.549], [3.91, 12.683, 7.794], [7.196, 11.521, 7.844], [12.873, 5.624, 7.638], [13.492, 13.56, 9.449], [4.441, 5.181, 8.987], [13.667, 8.186, 1.608], [11.512, 11.073, 1.583], [6.855, 4.154, 13.609], [12.625, 4.208, 0.598], [8.823, 5.788, 7.604], [0.093, 2.582, 12.092], [7.092, 13.17, 11.351], [0.431, 12.965, 7.192], [0.857, 10.126, 9.414], [6.681, 6.864, 7.09], [12.95, 0.073, 0.657], [11.673, 0.521, 2.753], [8.539, 10.334, 13.398]], "Se": [[12.147, 12.169, 13.589], [5.451, 13.992, 12.873], [12.17, 1.867, 13.291], [1.182, 10.726, 7.143], [6.883, 2.129, 4.788], [5.475, 12.624, 4.517], [0.083, 1.878, 9.77], [13.288, 8.354, 9.596], [13.489, 10.305, 2.664], [2.205, 5.496, 9.757], [2.961, 9.224, 10.052], [8.465, 3.413, 7.686], [9.776, 9.17, 11.698], [13.107, 8.219, 13.316], [5.142, 5.946, 5.519], [7.203, 13.764, 1.952], [8.852, 12.632, 12.817], [8.772, 9.715, 7.729], [10.219, 2.41, 2.473], [11.373, 1.22, 6.771], [2.392, 0.179, 6.8], [13.37, 12.796, 5.088], [1.994, 7.605, 6.467], [9.919, 6.142, 9.685], [12.274, 4.522, 5.599], [10.072, 5.804, 13.633], [12.1, 6.677, 2.645], [5.32, 0.479, 8.543], [8.528, 5.344, 4.169], [6.263, 11.104, 10.168], [5.555, 7.291, 9.122], [13.987, 4.875, 12.613], [10.509, 12.534, 3.183], [4.755, 4.205, 12.414], [8.347, 2.353, 13.149]]}}, "structure_relaxed_by_dft": {"cubic_cell_side_angstrom": 14.041, "positions_angstrom": {"As": [[4.849, 4.135, 7.068], [0.313, 11.93, 10.905], [9.58, 9.51, 1.223], [2.986, 7.705, 13.933], [10.393, 0.665, 10.594], [8.035, 8.685, 5.85], [13.774, 5.963, 4.246], [9.959, 7.02, 5.725], [13.88, 8.152, 5.46], [2.553, 12.449, 11.855], [7.719, 6.201, 12.707], [9.321, 3.366, 5.21], [10.34, 13.099, 7.121], [6.567, 3.713, 2.19], [6.942, 7.606, 0.563], [8.085, 0.929, 9.818], [1.699, 7.236, 1.977], [6.055, 9.508, 13.326], [13.348, 0.871, 4.336], [4.941, 8.668, 2.978], [4.783, 1.991, 1.747], [3.132, 3.999, 4.267], [2.498, 3.52, 6.618], [4.759, 6.803, 1.376], [5.157, 10.578, 1.335], [3.586, 2.059, 9.75], [1.955, 1.855, 13.495], [8.048, 13.855, 7.6], [1.3, 3.146, 2.772], [2.526, 9.375, 2.979], [12.317, 7.936, 7.439], [5.516, 3.506, 10.497], [2.972, 3.516, 0.981], [1.24, 13.94, 0.751], [11.026, 12.657, 9.446], [4.217, 1.763, 4.139], [2.855, 10.103, 0.616], [1.467, 0.685, 3.097], [11.947, 4.574, 9.671], [5.232, 11.211, 6.362]], "Ge": [[3.742, 11.572, 9.916], [3.422, 0.721, 11.821], [8.16, 1.962, 1.451], [11.394, 2.22, 8.919], [7.678, 0.122, 4.507], [10.558, 8.147, 13.434], [1.4, 5.526, 7.544], [3.9, 12.793, 7.761], [7.152, 11.581, 7.881], [12.945, 5.554, 7.611], [13.387, 13.339, 9.131], [4.495, 5.319, 9.201], [13.486, 8.076, 1.434], [11.388, 11.148, 1.368], [6.774, 4.185, 13.765], [12.994, 3.972, 1.149], [8.968, 5.829, 7.696], [0.301, 3.295, 12.055], [7.016, 13.325, 11.327], [0.36, 12.739, 6.975], [0.918, 10.059, 9.398], [6.853, 7.002, 7.277], [12.888, 0.269, 0.378], [11.68, 0.547, 2.521], [8.358, 10.384, 13.281]], "Se": [[12.143, 12.264, 13.443], [5.397, 14.014, 12.933], [12.318, 2.163, 13.076], [1.239, 10.562, 7.095], [6.567, 2.366, 4.792], [5.718, 12.541, 4.479], [13.751, 1.62, 9.374], [13.387, 8.317, 9.657], [13.133, 10.098, 2.635], [2.221, 5.747, 9.791], [3.091, 9.284, 9.968], [8.62, 3.518, 7.577], [9.526, 9.167, 11.551], [12.901, 8.427, 13.196], [5.275, 6.1, 5.736], [7.341, 13.887, 2.002], [8.759, 12.674, 12.804], [8.877, 9.909, 7.779], [10.308, 2.512, 2.414], [11.206, 1.234, 6.686], [2.265, 0.096, 6.738], [13.197, 12.592, 4.953], [2.003, 7.4, 6.176], [10.049, 6.015, 9.84], [12.225, 4.532, 5.547], [9.96, 5.848, 13.595], [12.091, 6.353, 2.455], [5.179, 0.673, 8.531], [8.661, 5.474, 4.293], [6.23, 11.246, 10.205], [5.804, 7.312, 9.413], [0.256, 5.21, 13.604], [10.449, 12.626, 2.97], [4.634, 4.259, 12.577], [8.302, 2.438, 13.139]]}}, "run_times": ["melt and quench on a learned NEP in LAMMPS, and an anneal on PET-MAD-S 1.6, 6 runs (100 atoms): 1,120 to 1,478 s each on 4 vCPUs (AMD EPYC).", "r²SCAN+rVV10 relaxation in VASP, 6 runs (100 atoms): 368 to 1,122 s each on 16 vCPUs (AMD EPYC, Intel Xeon).", "r²SCAN response to a field in VASP, 4 runs (100 atoms): 2,252 to 4,061 s each on 16 vCPUs (AMD EPYC, Intel Xeon).", "r²SCAN+rVV10 force constants in VASP, 4 runs (100 atoms): 419 to 735 s each on 16 vCPUs (AMD EPYC, Intel Xeon).", "r²SCAN+rVV10 elastic constants in VASP, 6 runs (100 atoms): 614 to 961 s each on 16 vCPUs (AMD EPYC, Intel Xeon).", "HSE06 levels in VASP, 4 runs (100 atoms): 115 to 214 s each on 16 vCPUs (AMD EPYC, Intel Xeon).", "r²SCAN optical spectrum in VASP, 4 runs (100 atoms): 337 to 696 s each on 16 vCPUs (Intel Xeon)."]}